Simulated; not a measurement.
{"formula": "Zn4(P2S6)3", "space_group": "C2/m", "property": "electric field gradients and quadrupole couplings", "method": {"name": "r²SCAN+rVV10", "program": "dft", "known_error": "In our tests on 74 crystals, 83 quadrupole couplings of various elements lay typically 10% from the measured ones, and within 25% four times in five, though small ones can be far off."}, "notes": ["The gradients are for atoms at rest. Vzz is the tensor's principal value of largest size. A coupling is the size of eQVzz/h, for the isotope's tabulated quadrupole moment Q (Stone, IAEA, INDC(NDS)-0833, 2021). A site's number counts its element's sites in the structure's order.", "The remaining notes are on the crystal's structure and ground state.", "The gap in r²SCAN+rVV10 is typically 20 to 30% too narrow, by our tests."], "structure": {"cell": {"a": 18.169, "b": 10.608, "c": 6.531, "beta": 95.74}, "sites": [["Zn", "8j", 0.1255, 0.1738, 0.1751], ["P", "4i", 0.0241, 0, 0.8495], ["P", "4i", 0.2805, 0, 0.1228], ["P", "4i", 0.3751, 0, 0.7923], ["S", "4i", 0.0733, 0, 0.3441], ["S", "4i", 0.2583, 0, 0.7954], ["S", "4i", 0.3966, 0, 0.119], ["S", "8j", 0.0804, 0.1621, 0.829], ["S", "8j", 0.0842, 0.3498, 0.3419], ["S", "8j", 0.2474, 0.3383, 0.7469]], "relaxed_in": "r²SCAN+rVV10", "starting_structure": "a measured one from the Crystallography Open Database"}, "values": {"sites": {"Zn": {"Vzz_1e21_V_per_m2": 3.14, "asymmetry": 0.34, "Vzz_axis": "towards a neighbouring S", "isotope": "67Zn", "quadrupole_coupling_size_MHz": 9.27, "highest_NQR_line_MHz": 2.72}, "P1": {"Vzz_1e21_V_per_m2": 2.25, "asymmetry": 0.19}, "P2": {"Vzz_1e21_V_per_m2": -3.61, "asymmetry": 0.72}, "P3": {"Vzz_1e21_V_per_m2": -3.31, "asymmetry": 0.54}, "S1": {"Vzz_1e21_V_per_m2": 15.4, "asymmetry": 0.21, "isotope": "33S", "quadrupole_coupling_size_MHz": 25.9, "highest_NQR_line_MHz": 13.0}, "S2": {"Vzz_1e21_V_per_m2": -21.6, "asymmetry": 0.65, "isotope": "33S", "quadrupole_coupling_size_MHz": 36.2, "highest_NQR_line_MHz": 19.3}, "S3": {"Vzz_1e21_V_per_m2": -21.4, "asymmetry": 0.65, "isotope": "33S", "quadrupole_coupling_size_MHz": 35.9, "highest_NQR_line_MHz": 19.2}, "S4": {"Vzz_1e21_V_per_m2": 17.9, "asymmetry": 0.74, "isotope": "33S", "quadrupole_coupling_size_MHz": 30.0, "highest_NQR_line_MHz": 16.3}, "S5": {"Vzz_1e21_V_per_m2": 18.1, "asymmetry": 0.43, "isotope": "33S", "quadrupole_coupling_size_MHz": 30.4, "highest_NQR_line_MHz": 15.7}, "S6": {"Vzz_1e21_V_per_m2": 18.5, "asymmetry": 0.66, "isotope": "33S", "quadrupole_coupling_size_MHz": 31.1, "highest_NQR_line_MHz": 16.7}}}, "ground_state": {"method": "r²SCAN+rVV10", "program": "dft", "energy_above_hull_meV_per_atom": 0, "magnetic_order": "none"}, "run_times": {"this_property": ["r²SCAN+rVV10 single point with electric field gradients (28 atoms, 64 k-points): 14 s on 16 vCPUs (AMD EPYC)."]}}